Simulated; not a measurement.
{"formula": "SrTi4(PO4)6", "space_group": "R-3", "property": "band gap under pressure", "method": {"name": "r²SCAN, from cells of slightly less and more volume with the shape and atoms relaxed, at 0 K", "program": "dft", "known_error": "In our tests of r²SCAN on nine mostly stiff crystals without moments, the gap's dE/d ln V was on average 1.0 eV from the measured one and its dE/dP 7 meV per GPa, though a soft crystal's error per GPa can be many times that."}, "notes": ["The remaining notes are on the crystal's structure and ground state.", "In a wide-gap oxide of Ti, V, Nb, Ta, Mo or W, the gap in r²SCAN is typically 0 to 15% below the measured edge of absorption, by our tests."], "caution": "Some of these results are doubtful; see the notes after them.", "structure": {"cell": {"a": 8.323, "c": 22.684}, "sites": [["Sr", "3a", 0, 0, 0], ["Ti", "6c", 0, 0, 0.1492], ["Ti", "6c", 0, 0, 0.3548], ["P", "18f", 0.003, 0.2856, 0.7482], ["O", "18f", 0.0142, 0.1889, 0.0908], ["O", "18f", 0.0142, 0.8187, 0.1942], ["O", "18f", 0.0716, 0.2179, 0.4002], ["O", "18f", 0.0767, 0.2187, 0.6976]], "relaxed_in": "r²SCAN", "starting_structure": "a calculated one from the Materials Project"}, "values": {"gap_slope_with_pressure_meV_per_GPa": null, "gap_slope_with_log_volume_eV": null, "least_direct_gap_slope_with_log_volume_eV": null, "hydrostatic_bulk_modulus_GPa": 63.2}, "ground_state": {"method": "r²SCAN", "program": "dft", "energy_above_hull_meV_per_atom": 0, "band_gap_eV": 3.38, "magnetic_order": "none"}, "notes_on_the_results": {"notes": ["With 2% less and more volume (steps of 0.02 in ln V), and the shape and atoms relaxed, the pressure changes by +1.25 and −1.28 GPa, which is a bulk modulus of 63.2 GPa. Each 1% of volume changes a by 0.48% and c by 0.05%.", "The r²SCAN gap changes by +67 meV when squeezed and by −80 meV when stretched. Those make no single slope. The squeezed side alone gives a dE/d ln V of −3.35 eV and the stretched side −3.98, and neither counts as a result.", "The least direct gap changes by +68 meV when squeezed and by −81 meV when stretched. Those make no single slope. The squeezed side alone gives a dE/d ln V of −3.42 eV and the stretched side −4.04, and neither counts as a result."]}, "run_times": {"this_property": ["r²SCAN relaxation in a fixed cell, 5 runs (35 atoms, 98 k-points): from 20 s (4 steps) to 37 s (6 steps) on 16 vCPUs (AMD EPYC), summing to 2.6 min.", "r²SCAN single point with band energies, 3 runs (35 atoms, 25 k-points): from 10 s (bands at 33 k-points) to 12 s (bands at 34 k-points) on 16 vCPUs (AMD EPYC), summing to 32 s.", "Together these used 50 vCPU-minutes."]}}